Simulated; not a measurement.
{"material": "amorphous SiO₂/largely crystalline HfO₂ with an oxide layer of In, at 10.9×10¹⁴ cations/cm²", "family": "thinner and thicker dipole layers between amorphous silica and largely crystalline hafnia", "design": {"dopant": "In", "codopant": null, "share": 50, "cations": 12}, "added_cations_1e14_per_cm2": {"In": 10.88}, "method": "Learned potentials made this structure. NEP89 quenched the two films, and PET-MAD relaxed them, and then, with every mass set to 25 u, melted the middle of the stack at 5000 K, held it at 3200 K for 4.5 ps, cooled it to 1400 K in 9 ps and then to 100 K, and relaxed it. r²SCAN at 500 eV (PAW, Γ point, dipole correction) then relaxed it for up to 12 steps, towards 0.12 eV/Å. Atoms tagged 0 stayed where the potentials put them, and those tagged 2 moved as one body. The undoped stacks' and crystalline oxides' values were calculated beforehand in the DFT code, with the same PAW files. A threshold shift is the vacuum step of a blank, which is the same stack with a layer of HfO₂, less this stack's. The blank's layer has as many cations as this one. What HSE06 adds to the blank is taken from a blank with eight. No cell was tested for whether bonds still join the silica to the hafnia.", "check_against_measurements": "At this dose the method failed its check. With La, Al and Y, mean shifts from the blank were 0.37 V off, where predicting no shift gives 0.29, though the three came out in the measured order. From the stack with no layer, which wasn't the check's zero, they were 0.20 V off. The measured values were interpolated or scaled from other doses, and the other elements and quantities are unchecked at this one. No measured shift was compared for In.", "limits": "There is no silicon channel, gate metal or fixed charge, and the layer was put at the interface by hand. The potentials have no explicit long-range electrostatics. PET-MAD's energies favour large dipoles more than r²SCAN's do, so it probably exaggerates differences between layers. The slab's free faces can set its gap. The melt's height is fixed by an assumed volume for each oxide, which the added thickness mostly repeats.", "note": "This is one small glass. Its step scatters from glass to glass by 0.6 to 1.2 V, depending on the layer, so only the mean of many is a prediction. A state's shares are as the DFT code divides it among the atoms, and another division would give other shares.", "zero_of_the_shifts": "The blank only adds HfO₂ to HfO₂, which should shift nothing, yet its vacuum step lies 0.41 ± 0.05 V from that of the stack with no layer, for an unknown cause. So the zero of these shifts is unsure by about that much, and those from the blank were mostly more negative than the measured ones. This layer's mean shift is negative from the blank and positive from the stack with no layer, so the calculation doesn't show which way it moves a threshold.", "threshold_shift_of_all_cells_V": {"mean": -0.212, "standard_error": 0.07, "cells": 126, "mean_from_the_stack_with_no_layer": 0.197}, "r2SCAN": {"vacuum_step_hafnia_less_silica_eV": -1.537, "slab_gap_eV": 2.277, "highest_filled_state_shares": {"O": 0.94, "Si": 0.0, "Hf": 0.02, "In": 0.04}, "lowest_empty_state_shares": {"O": 0.56, "Si": 0.03, "Hf": 0.03, "In": 0.38}, "threshold_shift_V": 0.792, "largest_force_left_eV_per_angstrom": 0.671, "dopants": {"In": {"effective_coordination_number": 4.87, "oxygen_bond_angstrom": 2.148, "share_of_its_oxygens_on_Si": 0.39, "share_of_its_oxygens_on_Hf": 0.61}}, "Si_O_Si_bridges": 39, "oxygens_on_one_Si": 18, "O_O_bonds": 0}, "structure_from_the_learned_potentials": {"cell_angstrom": [10.5, 10.5, 30.0], "elements": "O O O Si O Si O Si O O O Si Si O Si O Si O O Si O O O Si Si O O O Si Si O Si O Si O Si O Si O Si O O Si O Si O O O O Si O O O O O O O O O O Si O Si O Si O O O O O Si O Hf Hf O Hf O O O O O O Hf O Hf Hf O Hf O Hf O O O O O Hf Hf Hf O O Hf O Hf O O O O Hf Hf O O O Hf O O O Hf O O Hf O O O Hf O O O O O O Hf O Hf O O O Hf O O Hf O O Hf O In O In O O In O In In In O In In O In O In O O O O O O O In O O In O O", "tags": "111010011010001111101001000000111001010101100100101101010011110010001110222112122122121111221112111212121121212122121122212221212111212212121221111111111111111111111111111111", "positions_angstrom": [[2.466, 5.868, 9.812], [4.877, 2.248, 11.922], [4.573, 0.532, 9.789], [3.048, 6.274, 8.359], [5.638, 6.137, 10.059], [3.704, 4.766, 5.894], [3.866, 1.414, 7.404], [4.741, 0.73, 11.404], [3.914, 6.096, 15.887], [5.513, 8.206, 5.279], [8.148, 5.79, 12.286], [8.765, 9.824, 6.212], [5.03, 0.634, 8.221], [2.208, 0.648, 5.456], [2.43, 5.897, 16.438], [6.044, 10.261, 11.719], [5.658, 7.303, 8.908], [8.267, 8.741, 11.739], [8.963, 1.802, 9.558], [8.962, 6.721, 6.403], [3.745, 7.086, 11.806], [8.94, 5.704, 7.683], [10.147, 10.12, 5.368], [1.309, 6.033, 10.956], [7.987, 1.631, 8.199], [7.657, 6.452, 5.433], [0.04, 3.918, 8.84], [5.44, 9.821, 7.33], [5.764, 9.775, 5.723], [8.961, 4.293, 8.479], [3.484, 0.127, 12.323], [6.71, 8.871, 11.244], [0.985, 1.375, 8.747], [3.611, 1.467, 5.804], [2.461, 5.691, 5.291], [5.132, 6.35, 11.616], [8.666, 0.412, 7.402], [8.995, 0.662, 16.249], [1.766, 6.825, 7.538], [1.004, 10.267, 8.997], [6.324, 6.992, 7.477], [8.232, 4.47, 9.925], [5.774, 3.422, 12.665], [6.371, 1.542, 8.271], [6.106, 6.777, 5.871], [7.817, 10.112, 15.821], [8.414, 3.063, 7.549], [5.112, 5.533, 5.468], [2.23, 9.648, 9.8], [1.471, 6.856, 5.929], [6.425, 8.556, 9.671], [10.105, 9.784, 9.658], [4.819, 0.511, 5.128], [1.508, 4.805, 11.982], [8.879, 8.308, 6.808], [7.187, 3.319, 11.921], [3.632, 4.993, 7.515], [3.628, 3.132, 5.482], [10.324, 6.108, 10.271], [8.202, 2.116, 16.372], [0.725, 3.396, 12.262], [6.156, 7.598, 12.15], [1.202, 9.896, 5.874], [1.726, 8.403, 5.394], [8.364, 4.356, 11.554], [1.096, 9.805, 7.478], [4.09, 7.516, 8.558], [7.354, 10.024, 5.395], [2.378, 9.665, 15.153], [0.776, 2.43, 10.963], [0.037, 2.398, 9.527], [10.402, 6.494, 5.661], [4.08, 9.398, 24.439], [9.336, 9.393, 24.451], [5.226, 0.645, 24.873], [2.86, 9.382, 20.692], [6.259, 7.329, 17.532], [0.3, 2.393, 23.054], [7.011, 9.44, 19.061], [5.552, 5.897, 23.054], [5.222, 4.148, 24.868], [4.128, 7.753, 21.013], [4.076, 5.895, 24.438], [8.082, 2.394, 22.868], [3.073, 2.358, 20.798], [1.418, 0.645, 23.336], [6.894, 4.124, 21.238], [5.62, 4.124, 19.542], [9.485, 4.262, 20.883], [3.138, 5.944, 20.798], [0.303, 9.395, 23.055], [8.078, 5.897, 22.867], [1.69, 4.099, 21.25], [6.001, 3.885, 17.215], [4.153, 0.606, 20.715], [1.412, 7.644, 23.332], [8.223, 5.874, 20.753], [0.487, 4.17, 19.537], [6.961, 7.522, 21.152], [2.786, 0.65, 24.811], [3.01, 2.573, 17.408], [10.48, 7.64, 24.866], [0.43, 0.808, 19.099], [5.222, 7.646, 24.869], [6.806, 7.113, 14.834], [6.956, 0.75, 21.196], [8.04, 0.646, 24.829], [8.024, 7.34, 13.427], [4.077, 2.395, 24.44], [4.281, 2.602, 18.975], [2.825, 5.892, 22.849], [9.388, 7.466, 20.074], [1.414, 4.143, 23.333], [2.831, 9.406, 22.851], [9.481, 0.571, 20.551], [5.558, 9.398, 23.059], [8.324, 2.299, 20.732], [1.619, 5.879, 19.43], [2.783, 4.146, 24.807], [9.334, 2.391, 24.45], [0.297, 5.892, 23.05], [9.804, 7.91, 17.2], [8.037, 7.646, 24.824], [6.668, 4.146, 23.35], [10.479, 4.142, 24.868], [7.393, 5.21, 19.042], [2.83, 2.393, 22.85], [1.241, 9.392, 19.225], [2.783, 7.647, 24.801], [1.653, 0.7, 21.116], [0.602, 7.537, 18.943], [1.253, 5.75, 15.323], [9.332, 5.891, 24.45], [5.128, 0.64, 17.217], [8.036, 4.144, 24.824], [8.086, 9.403, 22.868], [8.213, 3.803, 17.697], [10.484, 0.642, 24.871], [1.625, 7.69, 21.157], [6.672, 0.646, 23.353], [9.635, 2.623, 18.948], [5.556, 2.396, 23.06], [6.667, 7.646, 23.351], [2.361, 4.438, 17.286], [5.915, 2.114, 15.937], [9.936, 5.08, 18.034], [9.887, 6.003, 16.006], [9.587, 0.201, 17.716], [9.652, 3.765, 12.331], [2.379, 1.077, 14.204], [3.612, 2.067, 15.569], [2.779, 8.816, 11.522], [3.376, 9.787, 17.029], [5.713, 0.645, 19.301], [8.116, 5.011, 16.088], [0.414, 8.947, 15.578], [9.897, 8.048, 10.523], [4.6, 5.835, 19.291], [8.258, 9.356, 20.755], [1.922, 7.326, 17.242], [5.542, 7.748, 19.435], [10.265, 0.426, 15.235], [7.038, 2.472, 19.15], [5.192, 4.94, 12.386], [5.897, 3.198, 14.238], [1.69, 2.546, 19.212], [1.988, 0.828, 17.525], [1.163, 7.547, 11.714], [5.925, 5.781, 16.151], [4.2, 4.083, 21.045], [1.331, 2.618, 13.516], [7.746, 8.629, 17.188], [3.996, 9.184, 18.868], [9.707, 7.627, 14.463]]}, "structure_after_r2SCAN": {"cell_angstrom": [10.5, 10.5, 30.0], "elements": "O O O Si O Si O Si O O O Si Si O Si O Si O O Si O O O Si Si O O O Si Si O Si O Si O Si O Si O Si O O Si O Si O O O O Si O O O O O O O O O O Si O Si O Si O O O O O Si O Hf Hf O Hf O O O O O O Hf O Hf Hf O Hf O Hf O O O O O Hf Hf Hf O O Hf O Hf O O O O Hf Hf O O O Hf O O O Hf O O Hf O O O Hf O O O O O O Hf O Hf O O O Hf O O Hf O O Hf O In O In O O In O In In In O In In O In O In O O O O O O O In O O In O O", "tags": "111010011010001111101001000000111001010101100100101101010011110010001110222112122122121111221112111212121121212122121122212221212111212212121221111111111111111111111111111111", "positions_angstrom": [[2.475, 5.849, 9.8], [4.859, 2.316, 11.741], [4.528, 0.501, 9.749], [3.048, 6.274, 8.359], [5.707, 6.211, 10.051], [3.704, 4.766, 5.894], [3.866, 1.414, 7.404], [4.674, 0.771, 11.338], [4.056, 5.792, 15.296], [5.513, 8.206, 5.279], [8.022, 5.958, 12.057], [8.765, 9.824, 6.212], [5.03, 0.634, 8.221], [2.208, 0.648, 5.456], [2.573, 5.522, 15.806], [6.014, 10.366, 11.703], [5.659, 7.354, 8.889], [8.251, 8.865, 11.602], [8.939, 1.791, 9.555], [8.962, 6.721, 6.403], [3.756, 7.066, 11.801], [8.94, 5.704, 7.683], [10.147, 10.12, 5.368], [1.31, 5.985, 10.935], [7.987, 1.631, 8.199], [7.657, 6.452, 5.433], [0.04, 3.918, 8.84], [5.44, 9.821, 7.33], [5.764, 9.775, 5.723], [8.961, 4.293, 8.479], [3.415, 0.165, 12.213], [6.687, 8.991, 11.176], [1.003, 1.378, 8.807], [3.611, 1.467, 5.804], [2.461, 5.691, 5.291], [5.18, 6.431, 11.591], [8.666, 0.412, 7.402], [9.14, -0.093, 15.392], [1.766, 6.825, 7.538], [1.01, 10.258, 9.002], [6.324, 6.992, 7.477], [8.225, 4.456, 9.906], [5.746, 3.466, 12.499], [6.371, 1.542, 8.271], [6.106, 6.777, 5.871], [8.148, 9.198, 14.86], [8.414, 3.063, 7.549], [5.112, 5.533, 5.468], [2.211, 9.605, 9.815], [1.471, 6.856, 5.929], [6.366, 8.654, 9.621], [10.093, 9.775, 9.627], [4.819, 0.511, 5.128], [1.544, 4.709, 11.901], [8.879, 8.308, 6.808], [7.221, 3.366, 11.912], [3.632, 4.993, 7.515], [3.628, 3.132, 5.482], [10.32, 6.095, 10.258], [8.244, 1.295, 15.573], [0.65, 3.403, 12.304], [6.105, 7.755, 12.118], [1.202, 9.896, 5.874], [1.726, 8.403, 5.394], [8.348, 4.471, 11.532], [1.096, 9.805, 7.478], [4.09, 7.516, 8.558], [7.354, 10.024, 5.395], [2.481, 9.08, 14.46], [0.571, 2.396, 11.044], [0.004, 2.39, 9.536], [10.402, 6.494, 5.661], [4.034, 8.7, 23.73], [9.291, 8.695, 23.742], [5.181, -0.053, 24.164], [2.862, 8.742, 19.996], [6.565, 6.319, 17.143], [0.254, 1.695, 22.345], [7.052, 8.747, 18.301], [5.506, 5.199, 22.345], [5.177, 3.45, 24.159], [4.044, 7.058, 20.241], [4.03, 5.197, 23.729], [8.037, 1.696, 22.159], [3.047, 1.659, 20.102], [1.372, -0.053, 22.627], [6.843, 3.413, 20.541], [5.638, 3.394, 18.812], [9.462, 3.579, 20.254], [3.105, 5.197, 20.079], [0.257, 8.697, 22.347], [8.032, 5.199, 22.158], [1.675, 3.422, 20.544], [6.044, 3.179, 16.657], [4.147, -0.053, 20.058], [1.367, 6.946, 22.623], [8.174, 5.152, 20.069], [0.406, 3.486, 18.885], [6.909, 6.818, 20.443], [2.741, -0.048, 24.103], [2.918, 2.119, 16.76], [10.434, 6.942, 24.157], [0.416, 0.144, 18.364], [5.176, 6.948, 24.16], [6.919, 6.757, 14.638], [6.936, 0.012, 20.501], [7.995, -0.052, 24.12], [8.053, 7.491, 13.292], [4.031, 1.697, 23.732], [4.256, 1.865, 18.208], [2.78, 5.194, 22.14], [9.363, 6.719, 19.398], [1.368, 3.445, 22.625], [2.786, 8.708, 22.142], [9.447, -0.182, 19.782], [5.512, 8.7, 22.35], [8.276, 1.552, 20.038], [1.556, 5.177, 18.716], [2.737, 3.448, 24.098], [9.289, 1.693, 23.742], [0.252, 5.194, 22.342], [9.864, 7.148, 16.65], [7.991, 6.948, 24.115], [6.622, 3.448, 22.641], [10.434, 3.444, 24.16], [7.532, 4.323, 18.374], [2.784, 1.695, 22.141], [1.289, 8.792, 18.533], [2.738, 6.949, 24.092], [1.617, 0.05, 20.407], [0.626, 6.921, 18.38], [1.365, 5.564, 14.708], [9.286, 5.193, 23.741], [5.401, -0.197, 16.373], [7.991, 3.446, 24.115], [8.041, 8.705, 22.159], [8.248, 3.003, 16.95], [10.438, -0.056, 24.162], [1.556, 7.039, 20.417], [6.626, -0.052, 22.644], [9.593, 1.89, 18.326], [5.511, 1.698, 22.351], [6.621, 6.948, 22.642], [2.504, 4.013, 16.524], [5.834, 1.524, 15.316], [10.028, 4.13, 17.152], [9.905, 5.266, 15.273], [9.676, -0.522, 16.883], [9.63, 4.0, 12.432], [1.906, 0.682, 13.973], [3.636, 1.454, 15.028], [2.776, 8.776, 11.549], [3.501, 9.306, 16.292], [5.694, -0.109, 18.56], [8.126, 4.277, 15.387], [0.733, 8.072, 15.085], [9.944, 8.044, 10.516], [4.587, 5.099, 18.617], [8.218, 8.624, 20.046], [2.072, 6.906, 16.7], [5.499, 7.065, 18.725], [10.489, -0.256, 14.445], [7.003, 1.666, 18.463], [5.238, 5.005, 12.33], [5.759, 3.197, 14.083], [1.654, 1.918, 18.495], [1.937, 0.279, 16.705], [1.184, 7.489, 11.713], [5.989, 5.052, 15.468], [4.176, 3.347, 20.317], [1.155, 2.565, 13.581], [7.761, 7.849, 16.462], [4.104, 8.677, 18.168], [9.823, 7.067, 13.965]]}, "run_times": ["melt and quench of 2 cells with the learned potential PET-MAD, 64 runs (174 atoms): 3,226 to 5,689 s each on 4 vCPUs (AMD EPYC, Intel Xeon).", "r²SCAN relaxation, 127 runs (174 atoms): 132 to 1,174 s each on 16 vCPUs (AMD EPYC, Intel Xeon).", "HSE06 single point, 4 runs (174 atoms): 539 to 1,012 s each on 16 vCPUs (AMD EPYC, Intel Xeon)."]}